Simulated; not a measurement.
{"formula": "Nb3B2", "space_group": "P4/mbm", "property": "surface energy and work function", "of": {"face": "(1 1 0)", "terminations": ["Nb, with 2 Nb at 0.63 Å beneath it as cut", "B, with Nb2B2 at 0.93 Å beneath it as cut"]}, "method": {"name": "r²SCAN on a slab", "program": "dft", "known_error": "In our r²SCAN tests, work functions were 0.2 eV too low on average and up to 0.7 (37 faces of 16 crystals), and five elements' mean surface energies within 21% of measurement; compounds' are untested."}, "notes": ["The surface stress is rough: in our test on one face of a metal, it went from 0.8 to 1.9 N/m with the mesh and the thickness.", "The cut breaks 34.6 Nb–B (2.45 to 2.53 Å) and 31.1 Nb–Nb (2.82 to 3.23 Å) bonds per nm², for the two new faces together.", "The slab's two sides differ, so its energy and stress are their means, and any pair of numbers is in the order of the terminations.", "The slab is bare and stoichiometric. A learned potential (PET-OMat) chose its cut and starting positions, from which r²SCAN relaxed it, with its middle held. A reconstruction may have been missed, and no other thickness was tried."], "values": {"mean_surface_energy_J_per_m2": 3.31, "work_function_eV": [4.68, 4.76], "mean_tensile_surface_stress_averaged_over_directions_N_per_m": 2.8, "outer_atoms_move_out_from_slab_middle_A": [{"Nb": -0.2}, {"B": -0.24}]}, "measured": ["Measured on Nb3B2 (P4/mbm): work function 3.35 eV (extrapolated to 0 K from linear high-temperature dependence).", "Measured on Nb3B2 (P4/mbm): work function 3.37 eV (298 K).", "Measured on Nb3B2 (P4/mbm): work function 3.3 eV (thermionic emission)."], "structure": {"cell": {"a": 6.206, "c": 3.296}, "sites": [["Nb", "2a", 0, 0, 0], ["Nb", "4h", 0.1784, 0.6784, 0.5], ["B", "4g", 0.3946, 0.8946, 0]], "relaxed_in": "r²SCAN", "starting_structure": "a calculated one from the Materials Project", "slab": {"atoms": 30, "thickness_A": 13.2, "surface_cell": {"a": 3.3, "b": 8.78, "gamma": 90.0}}}, "ground_state": {"method": "r²SCAN", "program": "dft", "energy_above_hull_meV_per_atom": 0, "magnetic_order": "none"}, "notes_on_the_results": {"notes": ["Another cut of this face gives 3.46 J/m²."]}, "run_times": {"this_property": ["The learned potential PET-OMat, first guess at the structure, which DFT may not use (10 atoms): 14 s on 4 vCPUs (AMD EPYC).", "The learned potential PET-OMat, screening and relaxations of candidate slabs, 4 runs (at most 112 atoms): from 31 s (1 face) to 2.2 min (11 faces) on 16 vCPUs, summing to 4.4 min.", "r²SCAN relaxation in a fixed cell, 4 runs (cell with vacuum): from 2.1 min (40 atoms, 36 k-points, 5 steps) to 3.8 min (30 atoms, 55 k-points, 6 steps) on 16 vCPUs, summing to 11 min.", "r²SCAN single point, 7 runs: from 8 s (10 atoms, 1,683 k-points) to 49 s (30 atoms, 119 k-points, cell with vacuum) on 16 vCPUs (AMD EPYC), summing to 3.5 min.", "Together these used 5.0 vCPU-hours.", "These runs were for 4 cuts of its faces together."]}}